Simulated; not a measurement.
{"formula": "Au3In2Ga2", "space_group": "C2/m", "property": "orbital make-up of the electronic states", "method": {"name": "r²SCAN, with Löwdin's projections of the states", "program": "our DFT code", "known_error": "In our tests on 61 crystals, our DFT code and VASP agreed within 0.05 eV on a centre and 1 point on a share nine times in ten, but another choice of orbitals often changes a share by 10 to 60% of itself, and typically moves a centre by 0.1 eV, or by 0.3 for an early metal's d and 0.7 for a metal's p."}, "notes": ["Our DFT code projects the states on free atoms' orbitals, made orthogonal by Löwdin's method, and our own script averages over energy, so counts and shares are approximate.", "A shell's centre is the mean energy of the middle 80% of its filled states, over all its element's atoms, and its marks are the means around their 10% and 90% points. Its count includes its share of the bonds, so a formally empty shell has one too.", "Energies are from the Fermi level, and states are counted down to −12 eV, or −17 for In 5s, In 5p, Ga 4s and Ga 4p. A shell may have gaps between its marks, so its centre is a mean and needn't be a level. Weight in a distant band can pull a mark far out, and the centre too.", "Densities of states are of both spins, and are converged to about 5%, except beside narrow peaks and in dips. Those at the Fermi level are averaged over about 0.1 eV, so beside a steep edge they take in its tail.", "The rest of the states lies in shells that aren't named, such as most elements' outer s, or in no orbital, as between the atoms. Most metals' empty p shells aren't projected on, so their neighbours' counts and shares take in part of that weight.", "These states are calculated without spin–orbit coupling, which would split Au 5d and In 5p."], "values": {"filled_shells": {"Au 5d": {"electrons_per_atom": 9.6, "centre_eV": -5.23, "lower_mark_eV": -6.5, "upper_mark_eV": -3.9}, "In 5s": {"electrons_per_atom": 1.4, "centre_eV": -5.25, "lower_mark_eV": -8.5, "upper_mark_eV": -1.1}, "In 5p": {"electrons_per_atom": 1.9, "centre_eV": -3.86, "lower_mark_eV": -8.1, "upper_mark_eV": -0.6}, "Ga 4s": {"electrons_per_atom": 1.3, "centre_eV": -6.39, "lower_mark_eV": -9.6, "upper_mark_eV": -1.5}, "Ga 4p": {"electrons_per_atom": 2.1, "centre_eV": -3.79, "lower_mark_eV": -8.0, "upper_mark_eV": -0.6}}, "states_at_the_fermi_level_per_eV_per_atom": 0.33, "mean_states_per_eV_per_atom_in_ranges_from_the_fermi_level": {"−1.5 to 0 eV": 0.34, "−0.3 to 0 eV": 0.31, "0 to 0.3 eV": 0.34, "0 to 1.5 eV": 0.32}, "shares_at_the_fermi_level_percent": {"Ga 4p": 32, "In 5p": 28, "In 5s": 10, "Au 5d": 10, "Ga 4s": 6, "the rest": 13}, "states_at_the_fermi_level_per_eV_per_atom_of_its_element": {"Au 5d": 0.077, "In 5s": 0.12, "In 5p": 0.32, "Ga 4s": 0.073, "Ga 4p": 0.37}}, "structure": {"cell": {"a": 12.883, "b": 3.821, "c": 6.776, "beta": 119.07}, "sites": [["Au", "2a", 0, 0, 0], ["Au", "4i", 0.123, 0, 0.6866], ["In", "4i", 0.4218, 0, 0.6567], ["Ga", "4i", 0.2221, 0, 0.1346]], "relaxed_in": "r²SCAN", "starting_structure": "a calculated one from the Alexandria database"}, "ground_state": {"method": "r²SCAN", "program": "our DFT code", "energy_above_hull_meV_per_atom": 90, "magnetic_order": "none"}, "notes_on_the_results": {"notes": ["Within 1.5 eV of the Fermi level the density of states, per eV and atom and averaged over about 0.1 eV, is highest (0.39) at −0.80 eV. Within 1.5 eV of the Fermi level it is lowest (0.30) at +1.00 eV."]}, "run_times": {"this_property": ["Our DFT code, r²SCAN single point with density of states (7 atoms, 600 k-points, 3,564-point k-mesh for the density of states): 39 s on 16 vCPUs (AMD EPYC)."]}}